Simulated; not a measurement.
{"formula": "Bi9Si6O26", "space_group": "P1", "property": "magnetic ground state among collinear orders", "method": {"name": "r²SCAN", "program": "dft", "known_error": "On insulators without a U in our tests, it told rightly whether a magnet has a net moment or is an antiferromagnet in 124 of 135, missed measured ordered moments by 0.4 μB on average, and gave an order to 9 of 22 that really have none. Its competing phases and elements may have used one too. Put on one zero, their energies agreed within 0.13 meV per atom in nine of ten, but about one magnetic run in fifty ended in another state."}, "notes": ["The moments are spins alone, and a site's is that within a sphere whose radius is about 0.4 of its atom's shortest bond.", "A label such as Bi6 counts that element's sites, in the structure's order.", "The values with spin–orbit coupling rest on a further run, with no atom moved and the spins started along c. All the others leave it out.", "Where the moments lie on non-metals, the gap in r²SCAN can be far narrower than a hybrid functional's."], "caution": "Some of these results are doubtful; see the notes after them.", "values": {"magnetic_order": "ferromagnetic", "kind_of_order_is_decided_in_this_method": false, "net_moment_μB_per_formula_unit": 1.0, "magnetisation_T": 0.02, "site_moments_μB": {"Bi6": 0.07, "O16": 0.49, "O11": 0.16}, "with_spin_orbit": {"sizes_of_spin_moments_μB": {"O": {"from": 0.0, "to": 0.48}}, "net_spin_moment_μB_per_formula_unit": 1.0}, "without_it_on_the_same_k_points": {"sizes_of_spin_moments_μB": {"O": {"from": 0.0, "to": 0.49}}, "net_spin_moment_μB_per_formula_unit": 1.0}, "list_of_orders": [{"order": "spins opposed in all of the O16–O16 pairs at 7.26 Å and all at 9.58 Å", "energy_meV_per_magnetic_atom": -0.3}, {"order": "spins opposed in none of the O16–O16 pairs at 7.26 Å and half at 9.58 Å", "energy_meV_per_magnetic_atom": -0.1}, {"order": "spins opposed in all of the O16–O16 pairs at 7.26 Å and none at 9.58 Å", "energy_meV_per_magnetic_atom": 0.0}, {"order": "spins opposed in all of the O16–O16 pairs at 7.26 Å and half at 9.58 Å", "energy_meV_per_magnetic_atom": 0.0}, {"order": "parallel spins", "energy_meV_per_magnetic_atom": 0}]}, "structure": {"cell": {"a": 7.26, "b": 9.574, "c": 9.589, "alpha": 60.84, "beta": 89.55, "gamma": 89.45}, "sites": [["Bi", "1a", 0, 0, 0], ["Bi", "1a", 0.0021, 0.4559, 0.7527], ["Bi", "1a", 0.1816, 0.8718, 0.6765], ["Bi", "1a", 0.475, 0.9648, 0.2284], ["Bi", "1a", 0.4817, 0.4635, 0.9967], ["Bi", "1a", 0.4876, 0.2439, 0.7264], ["Bi", "1a", 0.6657, 0.8974, 0.6462], ["Bi", "1a", 0.7484, 0.5526, 0.3221], ["Bi", "1a", 0.9933, 0.2293, 0.2239], ["Si", "1a", 0.4393, 0.243, 0.3638], ["Si", "1a", 0.4446, 0.6041, 0.583], ["Si", "1a", 0.4477, 0.8232, 0.01], ["Si", "1a", 0.939, 0.6282, 0.961], ["Si", "1a", 0.9406, 0.843, 0.3883], ["Si", "1a", 0.945, 0.1964, 0.6075], ["O", "1a", 0.0014, 0.0908, 0.5199], ["O", "1a", 0.0021, 0.7541, 0.5763], ["O", "1a", 0.0406, 0.2407, 0.9873], ["O", "1a", 0.0864, 0.9861, 0.2818], ["O", "1a", 0.0921, 0.1525, 0.7523], ["O", "1a", 0.1125, 0.5698, 0.888], ["O", "1a", 0.2729, 0.2858, 0.2342], ["O", "1a", 0.2781, 0.912, 0.0535], ["O", "1a", 0.2853, 0.4678, 0.6785], ["O", "1a", 0.4166, 0.7197, 0.3957], ["O", "1a", 0.4293, 0.3281, 0.4737], ["O", "1a", 0.4319, 0.6344, 0.0761], ["O", "1a", 0.447, 0.0479, 0.4791], ["O", "1a", 0.4578, 0.7092, 0.6764], ["O", "1a", 0.4606, 0.9173, 0.8146], ["O", "1a", 0.5649, 0.2153, 0.956], ["O", "1a", 0.6136, 0.3153, 0.2379], ["O", "1a", 0.6193, 0.8575, 0.0993], ["O", "1a", 0.6227, 0.4837, 0.6161], ["O", "1a", 0.7397, 0.9277, 0.3769], ["O", "1a", 0.7408, 0.1328, 0.6862], ["O", "1a", 0.7539, 0.5849, 0.8935], ["O", "1a", 0.9361, 0.7243, 0.3154], ["O", "1a", 0.9395, 0.5388, 0.1516], ["O", "1a", 0.9429, 0.3846, 0.4883], ["O", "1a", 0.9662, 0.8231, 0.873]], "relaxed_in": "r²SCAN", "starting_structure": "a calculated one from the Materials Project"}, "ground_state": {"method": "r²SCAN", "program": "dft", "energy_above_hull_meV_per_atom": 82}, "notes_on_the_results": {"notes": ["By their coarse meshes of k-points, the list's energies can be several meV off.", "The crystal's relaxation began in space group P3 with 41 atoms in the primitive cell, and didn't keep that symmetry.", "The magnetic order is undecided, since the lowest states are too close to rank with confidence. One of them has opposed spins and no net moment, and the values are for another. The spins lie 7.3 Å or more apart and hardly couple, so they would be paramagnetic at all but the lowest temperatures.", "This is the lowest state found from 15 collinear starts. The list's distances and energies, per magnetic atom, are from rougher runs with fewer k-points, on one structure close to the final one. The differences below zero are too small for those runs to tell, and the lowest had no final run. The gap depends on the order: in r²SCAN and on the same k-points, another tied state, with opposed spins and no net moment, has a gap that is 0.05 eV wider. The atoms that count as magnetic here are 4% of the O.", "Parallel spins gain 221 meV per magnetic atom by a distortion that changes the crystal's symmetry, to which an opposed order led."]}}